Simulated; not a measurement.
{"formula": "VMo4Al", "space_group": "C2/m", "property": "electric field gradients and quadrupole couplings", "method": {"name": "r²SCAN", "program": "dft", "known_error": "In our tests on 74 crystals, 83 quadrupole couplings of various elements lay typically 10% from the measured ones, and within 25% four times in five, though small ones can be far off."}, "notes": ["The gradients are for atoms at rest. Vzz is the tensor's principal value of largest size. A coupling is the size of eQVzz/h, for the isotope's tabulated quadrupole moment Q (Stone, IAEA, INDC(NDS)-0833, 2021). A site's number counts its element's sites in the structure's order."], "caution": "Some of these results are doubtful; see the notes after them.", "values": {"sites": {"V": {"Vzz_1e21_V_per_m2": 0.66, "asymmetry": 0.28, "isotope": "51V", "quadrupole_coupling_size_MHz": 0.828, "highest_NQR_line_MHz": 0.176}, "Mo1": {"Vzz_1e21_V_per_m2": -2.46, "asymmetry": 0.53, "isotope": "95Mo", "quadrupole_coupling_size_MHz": 1.31, "highest_NQR_line_MHz": 0.374}, "Mo2": {"Vzz_1e21_V_per_m2": -3.23, "asymmetry": 0.5, "isotope": "95Mo", "quadrupole_coupling_size_MHz": 1.72, "highest_NQR_line_MHz": 0.493}, "Al": {"Vzz_1e21_V_per_m2": -0.79, "asymmetry": 0.55, "Vzz_axis": "at 46° to its shortest bond (to Mo)", "isotope": "27Al", "quadrupole_coupling_size_MHz": 2.82, "highest_NQR_line_MHz": 0.802}}}, "structure": {"cell": {"a": 9.705, "b": 3.118, "c": 6.308, "beta": 108.74}, "sites": [["V", "2a", 0, 0, 0], ["Mo", "4i", 0.3244, 0, 0.6704], ["Mo", "4i", 0.3348, 0, 0.1601], ["Al", "2c", 0, 0, 0.5]], "relaxed_in": "r²SCAN", "starting_structure": "a calculated one from the Alexandria database"}, "ground_state": {"method": "r²SCAN", "program": "dft", "energy_above_hull_meV_per_atom": 103, "magnetic_order": "none"}, "notes_on_the_results": {"notes": ["By Löwdin's projections, Al's p orbital along the axis of Vzz holds 0.85 electrons, and the two across it 0.80 each on average. These counts move charge from anions to cations, so they compare only between sites with like neighbours, and to about 0.03 electron. In our tests an imbalance of under 0.2 electron followed the gradient poorly.", "At V, Mo1 and Mo2, a coarser mesh of k-points may change the gradient by up to a quarter, or by 0.04 × 10²¹ V/m² where it is small."]}, "run_times": {"this_property": ["r²SCAN single point with electric field gradients, 2 runs (6 atoms): 17 s (2,160 k-points) and 29 s (4,500 k-points) on 16 vCPUs (Intel Xeon).", "r²SCAN single point (6 atoms, 972 k-points): 42 s on 4 vCPUs (Intel Xeon).", "Together these used 15 vCPU-minutes."]}}